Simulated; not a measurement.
{"step": "MoO2Cl2* → MoOCl2* + O*", "face": "tetragonal MoSi₂(110)", "about": "Part of a network of reactions for the thermal atomic layer deposition of MoSi2 on itself. The slab was cut from the crystal at rev-vdW-DF2's lattice (a = 3.215, c = 7.867 Å), and is 6.8 Å thick, with its lowest 50% of atoms held and Mo and Si outermost. In rev-vdW-DF2 its surface energy is 8% above that of the lowest face that was tried, (112), at chemical potentials midway between those of the film's equilibria with its two neighbouring solids. In rev-vdW-DF2's tests of this slab with Cl, CO and an adatom, a finer k-mesh than the energies' moved an energy of adsorption by up to 0.005 eV (0.2%), a wider cell (where the site was the same) by 0.007 eV (0.3%), and more held layers by 0.04 eV (2.1%), where the percentages are of those energies' mean size. The film is taken to be this form of the crystal, though it may grow in another, or be amorphous.", "method": "Plane-wave PAW DFT in our DFT code. rev-vdW-DF2 made the structures and vibrations, from starts that learned potentials proposed, and r²SCAN+rVV10, optB88-vdW and RPBE are single points on those structures. optB88-vdW is close kin to rev-vdW-DF2, so their agreement shows little, and RPBE has no dispersion, so it binds large fragments too weakly. A star marks what is adsorbed. Each fragment is alone in its cell on a clean face, where a film that grows is crowded and rough. Energies are electronic, with no zero-point energy unless they say so. The slab is Mo28Si56, with its lowest 42 atoms held, in a cell of 1.25 nm² by 22.5 Å, with a dipole correction. Its k-mesh is 2×2 shifted for structures and 3×3 for energies, which are extrapolated from a Gaussian smearing of 0.2 eV. Each energy had a search for lower electronic states. rev-vdW-DF2's also tested for a magnet, and the other methods have spin only where it found one. Wavenumbers are with the slab held still, so by the reduced mass the stretch of a bond to one of its atoms is too low, by up to about half where that atom is much the lighter. Reactants and products are each at their lowest found, and apart, from runs that aren't among those timed here. For a metal complex that any cycle doses, a whole silane, H2, O2, O3 and N2O, that is only among the forms in which it lands from the gas. Free molecules and solids were relaxed in rev-vdW-DF2 too, in cells and meshes of their own, and each method has one cutoff for them and the slab. Atoms count as bonded within 1.22 times the sum of their covalent radii plus 0.1 Å, and hollows of different stacking aren't told apart.", "search": "The learned potential PET-MAD began 18 scans and 40 guesses with the bonds half made, and refined the lowest, which it also tried at 24 other places. Another learned potential climbed from 32 copies of the lowest tops. DFT tried 3 of the lowest paths, and a lower one may exist. Moves between sites and conformers are taken to be faster than the step. One calculator jumped between all these structures, which is the likely cause of any warning on its trajectory's energy.", "known_errors": ["Against 15 barriers of small molecules on Ru, Rh, Ir and NiAl, derived from measurements (three are those of functionals that match molecular beams, one of them RPBE), the mean absolute error was 0.41 eV (46% of the mean size) in rev-vdW-DF2, 0.50 (55%) in r²SCAN+rVV10, 0.35 (39%) in optB88-vdW and 0.16 (18%) in RPBE. On average rev-vdW-DF2 put the 7 from the gas 0.56 eV (77%) too low, the 5 splittings on the surface 0.29 eV (31%) too low and the 3 recombinations 0.28 eV (22%) too high. In rev-vdW-DF2, 29 differences between them of over 0.2 eV (0.87 on average) were 58% off, and 86% had the right sign. So rev-vdW-DF2 missed our pass mark (0.2 eV and 25%, with differences under 50% off and 85% right in sign). RPBE met it. Trends between faces are barely tested. No measured case had a halogen, a precursor or a large ligand, or was on Mo or a silicide.", "In all 26 whole reactions that were checked against tabulated enthalpies (of metal halides, carbonyls and RuO₄), all four methods put the way from the gaseous precursor to the film too far uphill, by a mean 1.6 to 1.9 eV a molecule (47% to 57% of the mean size). Their spread doesn't show this error, and how it's shared among the steps is unknown.", "A random 162 steps were searched again on PET-MAD alone, about three times as hard and from another seed. In rev-vdW-DF2 its top was over 0.1 eV lower (about 14% of a typical barrier) in 24, and that much higher in 11. Only 10 of the lower ones were converged saddles that lead to the products, and those were at most 0.5 eV lower.", "As a test of the program alone, VASP made r²SCAN+rVV10 single points on the same structures for 1099 steps of smaller fragments without spin. Its barriers differed from our DFT code's by a mean 0.004 eV (0.6% of their mean size), and by at most 0.03."], "outcome": "The top is a saddle that was converged on DFT's forces, with a negative curvature along its mode. DFT relaxations from its two sides gave the structures before and after it. Those could stop at 0.05 eV/Å, so either may be a shelf and no true minimum.", "top_above_the_reactants_eV": {"rev-vdW-DF2": 0.36, "r²SCAN+rVV10": 0.31, "optB88-vdW": 0.41, "RPBE": 0.4, "range": "0.10 eV, 27% of their mean size (0.10 eV without RPBE)"}, "top_above_the_free_molecule_eV": {"rev-vdW-DF2": -3.35, "r²SCAN+rVV10": -3.62, "optB88-vdW": -3.33, "RPBE": -1.53, "range": "2.09 eV, 71% of their mean size (0.29 eV without RPBE)", "signs": "agree"}, "reaction_energy_eV": {"rev-vdW-DF2": -0.3, "r²SCAN+rVV10": -0.39, "optB88-vdW": -0.31, "RPBE": -0.09, "range": "0.30 eV, 110% of their mean size (0.09 eV without RPBE)", "signs": "agree"}, "rates": {"about": "By transition-state theory, at kT/h over the highest in free energy of the top and the two sides, with no tunnelling, diffusion or count of equivalent paths. Where two fragments meet, a constant is per site, and is to be multiplied by both coverages. The adsorbate's atoms vibrate harmonically on a rigid slab, with imaginary modes and those under 50 cm⁻¹ raised to that, which understates the entropy of what is loosely bound.", "°C": [200, 300, 400], "forward": {"rev-vdW-DF2_zero_point_change_to_the_top_eV": -0.03, "rev-vdW-DF2_prefactor_over_the_top_at_300_°C_per_s": "9.7e+12", "log10_rate_constant_per_s": {"rev-vdW-DF2": [9.4, 10.1, 10.6], "r²SCAN+rVV10": [9.9, 10.5, 10.9], "optB88-vdW": [8.9, 9.6, 10.1], "RPBE": [9.0, 9.7, 10.2], "range": [1.0, 0.9, 0.8], "range_without_RPBE": [1.0, 0.9, 0.8]}}, "backward": {"rev-vdW-DF2_zero_point_change_to_the_top_eV": -0.01, "rev-vdW-DF2_prefactor_over_the_top_at_300_°C_per_s": "1.1e+13", "log10_rate_constant_per_s": {"rev-vdW-DF2": [6.2, 7.4, 8.3], "r²SCAN+rVV10": [5.7, 7.0, 7.9], "optB88-vdW": [5.5, 6.8, 7.8], "RPBE": [8.0, 8.9, 9.6], "range": [2.5, 2.1, 1.8], "range_without_RPBE": [0.7, 0.6, 0.5]}}, "from_the_gas": {"about": "Of an ideal gas that is trapped at every collision, and then either leaves or takes this step, on 15 sites a nm².", "collisions_per_site_and_s_at_10_Pa": [5700.0, 5200.0, 4800.0], "log10_chance_per_collision": {"rev-vdW-DF2": [0.0, 0.0, 0.0], "r²SCAN+rVV10": [0.0, 0.0, 0.0], "optB88-vdW": [0.0, 0.0, 0.0], "RPBE": [0.0, 0.0, 0.0], "range": [0.0, 0.0, 0.0], "range_without_RPBE": [0.0, 0.0, 0.0]}}}, "in_rev-vdW-DF2": {"apart": {"MoO2Cl2*": "Mo to 2 Mo and 2 Si; Cl to 1 Mo (×2); O to 1 Si; O to 1 Mo", "MoOCl2*": "Mo to 2 Mo and 2 Si; Cl to 1 Mo (×2); O to 1 Mo and 1 Si", "O*": "O to 1 Mo and 2 Si"}, "along_the_path": {"before": {"eV_against_the_top_on_the_structures_mesh": -0.13, "parting_Mo1–O5_Å": 1.99, "bonded": "Mo to 2 Mo and 2 Si; Cl to 1 Mo (×2); O to 1 Mo; O to 1 Si"}, "top": {"eV_against_the_top_on_the_structures_mesh": 0.0, "parting_Mo1–O5_Å": 2.28, "bonded": "Mo to 2 Mo and 2 Si; Cl to 1 Mo; O to 1 Mo; O to 1 Mo and 2 Si"}, "after": {"eV_against_the_top_on_the_structures_mesh": -0.19, "parting_Mo1–O5_Å": 3.11, "bonded": "Mo to 2 Mo and 2 Si; Cl to 1 Mo (×2); O to 1 Mo; O to 1 Mo and 2 Si"}}, "at_the_top": {"bonds_to_the_slab_Å": {"Mo1–Si(s)": [2.45, 2.46], "Mo1–Mo(s)": [2.8, 3.13], "Cl2–Mo(s)": [2.53], "O4–Mo(s)": [2.01], "O5–Si(s)": [1.79, 2.24], "O5–Mo(s)": [2.27]}, "own_bonds_Å": {"Mo1–Cl2": 2.47, "Mo1–Cl3": 2.38, "Mo1–O4": 1.82, "Mo1–O5": 2.28}, "bader_charge_e": -2.14, "bader_charges_e": {"Mo1": 1.24, "Cl2": -0.58, "Cl3": -0.54, "O4": -0.91, "O5": -1.36}, "work_function_eV": {"clean": 4.45, "with_it": 4.96}, "d_band_centre_of_the_bonded_atoms_when_clean_eV": -0.11, "largest_move_of_a_slab_atom_Å": 0.21, "wavenumbers_cm-1": "133i 68 79 104 130 149 196 226 242 279 304 372 434 487 694", "structure_Å": "Mo1 0.00 0.00 1.90; Cl2 1.62 -1.76 2.52; Cl3 1.52 1.59 2.82; O4 -1.41 1.16 1.98; O5 -1.62 -1.49 1.31; Si(s) -0.59 -1.24 -0.13; Si(s) 1.20 1.00 0.00; Mo(s) -1.43 1.47 -0.01; Mo(s) 1.92 -1.59 0.01; Si(s) -3.18 -0.58 0.00; Mo(s) -2.30 -3.14 -0.10"}}, "doubts": ["Some of these results are doubtful; see the notes after them."], "notes_on_the_results": {"doubts": ["On PET-MAD the molecule broke as it landed in 30 of 112 tries, so it probably also has a faster way to split than this one."]}, "run_times": ["a search for a fragment's poses with the learned potential PET-MAD (89 atoms): 1,007 s on 16 vCPUs (Intel Xeon).", "a search for a step's saddles with the learned potential PET-MAD (89 atoms): 514 s on 16 vCPUs (Intel Xeon).", "rev-vdW-DF2 search for a saddle and its ends in our DFT code, with the learned potential PET-MAD choosing the steps, 2 runs (89 atoms): 531 to 856 s each on 16 vCPUs (AMD EPYC, Intel Xeon).", "rev-vdW-DF2 relaxation of a slab in our DFT code (84 atoms): 23 s on 16 vCPUs (AMD EPYC).", "rev-vdW-DF2 single point on a slab in our DFT code, with a search for lower electronic states, 3 runs (84 to 89 atoms): 35 to 324 s each on 16 vCPUs (AMD EPYC, Intel Xeon).", "r²SCAN+rVV10 single point on a slab in our DFT code, with a search for lower electronic states, 2 runs (84 to 89 atoms): 79 to 251 s each on 16 vCPUs (AMD EPYC, Intel Xeon).", "optB88-vdW single point on a slab in our DFT code, with a search for lower electronic states, 2 runs (84 to 89 atoms): 43 to 63 s each on 16 vCPUs (AMD EPYC, Intel Xeon).", "RPBE single point on a slab in our DFT code, with a search for lower electronic states, 2 runs (84 to 89 atoms): 33 to 101 s each on 16 vCPUs (AMD EPYC, Intel Xeon).", "searches for saddles and their ends with a learned potential, and not DFT (89 atoms): 11 s on one shared H100.", "rev-vdW-DF2 force constants of an adsorbate by finite differences in our DFT code (89 atoms): 335 s on 16 vCPUs (AMD EPYC)."]}